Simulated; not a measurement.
{"formula": "Sc3MgPd2", "space_group": "P4/mmm", "property": "Bader charges", "method": {"name": "r²SCAN, with Bader's analysis of an all-electron density by linearised augmented plane waves (LAPW), on the structure that was relaxed by PAW", "program": "The DFT code, after a first analysis in the DFT code", "known_error": "LAPW is used since a first analysis by PAW showed a very flat density between the atoms. There a small change of the density can create, remove or multiply the electrons outside the atoms, and the DFT code warns that even a small error or strain can change an atom's charge by over 1 e. We give no figure for LAPW's own error, and these values are for one functional, one volume and one k-mesh, and for its default basis. A larger basis can still change or remove a faint maximum."}, "notes": ["Sites are numbered by element in the order of the structure's list, and are given only where an element's atoms differ by 0.05 e or more.", "A Bader charge is not an oxidation state: in a salt it's usually smaller, and in an alloy it also counts how the atoms share the space.", "Our own script averages the atoms' charges, and gives any maximum of the density on a bond between two like atoms of a non-metal or metalloid to those atoms.", "Electrons between the atoms, as in an electride, count as an atom's unless the density has a maximum there."], "values": {"mean_charges_e": {"Sc": 1.43, "Mg": -0.24, "Pd": -2.02}, "charges_of_unlike_sites_e": {"Sc1": 1.6, "Sc2": 1.34}, "mean_basin_volumes_Å3": {"Sc": 12.8, "Mg": 21.9, "Pd": 28.6}}, "structure": {"cell": {"a": 3.376, "c": 10.292}, "sites": [["Sc", "1a", 0, 0, 0], ["Sc", "2g", 0, 0, 0.3055], ["Mg", "1d", 0.5, 0.5, 0.5], ["Pd", "2h", 0.5, 0.5, 0.1574]], "relaxed_in": "r²SCAN", "starting_structure": "a calculated one from the Alexandria database"}, "ground_state": {"method": "r²SCAN", "program": "dft", "energy_above_hull_meV_per_atom": 26, "magnetic_order": "none"}, "notes_on_the_results": {"notes": ["LAPW finds no maxima of the density that belong to no atom, but a small change of the density could create some.", "A run by PAW on the same build, with a cutoff of 700 eV, has no electrons outside the atoms, and the same charges within 0.01 e."]}, "run_times": {"this_property": ["r²SCAN single point with Bader charges (6 atoms, 726 k-points): 15 s on 4 vCPUs (AMD EPYC).", "r²SCAN all-electron LAPW single point with Bader charges (6 atoms, 726 k-points): 95 s on 4 vCPUs (Intel Xeon).", "r²SCAN single point with Bader charges (6 atoms, 726 k-points, 700 eV cutoff): 39 s on 4 vCPUs (Intel Xeon).", "Together these used 9.9 vCPU-minutes."]}}